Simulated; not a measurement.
{"formula": "MgCo8", "space_group": "I4/mmm", "property": "orbital make-up of the electronic states", "method": {"name": "r²SCAN, with Löwdin's projections of the states", "program": "our DFT code", "known_error": "In our tests on 61 crystals, our DFT code and VASP agreed within 0.05 eV on a centre and 1 point on a share nine times in ten, but another choice of orbitals often changes a share by 10 to 60% of itself, and typically moves a centre by 0.1 eV, or by 0.3 for an early metal's d and 0.7 for a metal's p."}, "notes": ["Our DFT code projects the states on free atoms' orbitals, made orthogonal by Löwdin's method, and our own script averages over energy, so counts and shares are approximate.", "A shell's centre is the mean energy of the middle 80% of its filled states, over all its element's atoms, and its marks are the means around their 10% and 90% points. Its count includes its share of the bonds, so a formally empty shell has one too.", "Energies are from the Fermi level, and states are counted down to −12 eV. A shell may have gaps between its marks, so its centre is a mean and needn't be a level. Weight in a distant band can pull a mark far out, and the centre too.", "Densities of states are of both spins, and are converged to about 5%, except beside narrow peaks and in dips. Those at the Fermi level are averaged over about 0.1 eV, so beside a steep edge they take in its tail.", "The rest of the states lies in shells that aren't named, such as most elements' outer s, or in no orbital, as between the atoms. Most metals' empty p shells aren't projected on, so their neighbours' counts and shares take in part of that weight.", "The remaining notes are on the crystal's structure and ground state.", "r²SCAN puts the magnetic metals Cr, Fe and Co too low in energy beside many of their compounds, so one that has been made can seem unstable, most of all where that element is among its competing phases.", "r²SCAN can give a metal moments that are too large, or that the real one lacks, and can choose the wrong order."], "structure": {"cell": {"a": 7.569, "c": 3.585}, "sites": [["Mg", "2a", 0, 0, 0], ["Co", "8h", 0.3232, 0.3232, 0], ["Co", "8i", 0.3418, 0, 0]], "relaxed_in": "r²SCAN", "starting_structure": "a calculated one from the Alexandria database"}, "values": {"filled_shells": {"Co 3d": {"electrons_per_atom": 7.8, "centre_eV": -2.75, "lower_mark_eV": -4.8, "upper_mark_eV": -0.9}}, "states_at_the_fermi_level_per_eV_per_atom": 0.6, "mean_states_per_eV_per_atom_in_ranges_from_the_fermi_level": {"−1.5 to 0 eV": 1.08, "−0.3 to 0 eV": 0.64, "0 to 0.3 eV": 0.55, "0 to 1.5 eV": 1.03}, "shares_at_the_fermi_level_percent": {"Co 3d": 84, "the rest": 16}, "states_at_the_fermi_level_per_eV_per_atom_of_its_element": {"Co 3d": 0.57}}, "ground_state": {"method": "r²SCAN", "program": "our DFT code", "energy_above_hull_meV_per_atom": 74, "magnetic_order": "ferromagnetic"}, "notes_on_the_results": {"notes": ["Within 1.5 eV of the Fermi level the density of states, per eV and atom and averaged over about 0.1 eV, is highest (1.74) at −1.45 eV. Within 1.5 eV of the Fermi level it is lowest (0.54) at +0.20 eV."]}, "run_times": {"this_property": ["Our DFT code, r²SCAN single point with density of states (9 atoms, 11×11×11 k-mesh, 20×20×20 k-mesh for the density of states, spin-polarised): 51 s on 16 vCPUs (AMD EPYC)."]}}